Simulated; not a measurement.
{"formula": "KGaH4", "space_group": "Pnma", "property": "point defect", "of": {"defect": "H vacancy", "site": ["H", "8d", 0.0835, 0.0175, 0.8198]}, "method": {"name": "r²SCAN supercell at one k-point, searched from several starting structures in PBEsol, corrected for its size, and set against HSE06's band edges", "program": "VASP 6.6.1, with our DFT code for the band edges and the permittivity, and pydefect 0.10.1 for the correction", "known_error": "Seven anion vacancies' levels were 0.6 eV from measured ones on average; formation energies were 0.5 eV off for Schottky and Frenkel pairs, nearly all in halides, and a like calculation of neutral oxygen vacancies was 0.8 eV off."}, "notes": ["The remaining notes are on the crystal's structure and ground state.", "The gap in r²SCAN is typically 20 to 30% too narrow, by our tests."], "caution": "Some of these results are doubtful; see the notes after them.", "values": {"host_band_gap_eV": 6.24, "stable_charges": [1, 0, -1], "further_charges_may_be_stable": true, "transition_levels": [{"charges": "+1/0", "above_valence_band_eV": 3.87, "below_conduction_band_eV": 2.37}, {"charges": "0/-1", "above_valence_band_eV": 4.29, "below_conduction_band_eV": 1.96}], "formation_energy_with_fermi_level_at_valence_band_top_eV": {"+1": -2.69, "0": 1.18, "-1": 5.47}, "formation_energy_with_fermi_level_in_mid_gap_eV": 0.43, "growth_for_these_energies": {"chemical_potentials_from_elements_at_0_K_eV": {"H": -0.15}, "in_equilibrium_with": ["solid KGaH₂ (structure by analogy)"]}, "unpaired_electrons": {"+1": 0, "0": 1, "-1": 0}, "capture_of_a_carrier": {"charge_before": 0, "captures": "hole", "zero_phonon_line_eV": 3.87, "relaxation_energy_eV": 2.32, "mean_phonon_energy_meV": 58, "huang_rhys_factor": null, "classical_barrier_to_nonradiative_capture_eV": 0.26, "emission_peak_if_radiative_eV": 1.56, "emission_width_at_300_K_eV": 0.96}}, "structure": {"cell": {"a": 8.944, "b": 5.511, "c": 7.213}, "sites": [["K", "4c", 0.1793, 0.25, 0.1651], ["Ga", "4c", 0.0668, 0.25, 0.6905], ["H", "4c", 0.1998, 0.25, 0.546], ["H", "4c", 0.4078, 0.25, 0.904], ["H", "8d", 0.0835, 0.0175, 0.8198]], "relaxed_in": "r²SCAN", "starting_structure": "a measured one, of the deuterated compound, from the Crystallography Open Database"}, "ground_state": {"method": "r²SCAN", "program": "our DFT code", "energy_above_hull_meV_per_atom": 0, "magnetic_order": "none"}, "notes_on_the_results": {"notes": ["Charges from +1 to −1 were calculated, in a supercell of 96 atoms whose images lie 11.5 Å apart. There, at one mean-value k-point, away from Γ, VASP relaxed seven defect structures with PBEsol, and then, with r²SCAN, the best at each charge that the defect held. A relaxation stops, often at its first step in the second functional, once it is predicted to gain under 4 meV more in the first or 8 meV in the second, and that gain is counted. One that runs out of steps may have up to 50 meV left. The size correction (after Kumagai and Oba) uses a static permittivity of 6.0 to 8.2 by axis. Of three sites it is on the one that is lowest at a charge of +1, by 0.04 and 0.06 eV in PBEsol. Its other charges were started only there, and on another site its levels may differ.", "Aligned by the mean electrostatic potential, HSE06's valence-band top lies 0.43 eV below r²SCAN's, and its conduction-band bottom 0.26 eV above r²SCAN's, whose gap is 5.54 eV with the supercell's settings. Unless it is said below, a deep level stays put while those edges move, so its depth changes by that edge's shift.", "At a charge of +1, its nearest Ga (at first 1.59 Å away) moves about 0.9 Å outwards. At a charge of 0, with one unpaired electron and 67% of the atoms' spin on one Ga, its nearest Ga (at first 1.59 Å away) moves about 0.05 Å inwards. At a charge of −1, its nearest Ga (at first 1.59 Å away) moves about 0.25 Å inwards.", "By these energies the crystal can't form from H₂ at 1000 K and 1 bar (−0.71 eV for H), so the growth that needs the least of that gas is taken, whether or not it is the best.", "At a charge of 0 the defect can capture a hole from the valence-band top, which frees 3.87 eV. The atoms then move, by 9.1 amu^½ Å in mass-weighted distance, and give 2.32 eV to phonons, so the emission peaks at 1.56 eV. Of that relaxation, 0.41 eV is the correction for the cell's size, mostly for the ions' polarisation beyond it. The motion and its forces are only those within the cell. By the forces that set off that motion, the phonons' mean energy is 58 meV, and so the Huang–Rhys factor is 40. That makes the band 0.86 eV wide at half its height in the cold, and 0.96 eV at 300 K. The two states' parabolas cross 0.26 eV up, which is the classical barrier to capture without light. Any error in HSE06's gap passes into these energies. Stiff modes rule the phonons' mean energy, and far softer ones the atoms' motion, so that Huang–Rhys factor can't be trusted. The hole is taken from its band's edge, though by this method it first traps itself in this crystal, by 1.75 eV, which would lower the zero-phonon line by as much. In our tests in GaN, this method's emission peaks were 0.15 to 0.9 eV too low.", "A separate search, for the crystal's doping limits, found this defect lower, with a formation energy at the valence-band top of 5.29 eV at a charge of −1, though perhaps on another site. So a stable charge or a level may be missing or wrong here.", "With the Fermi level less than 2.69 eV above the valence-band top, or less than 0.77 eV below the conduction-band bottom, its energy is below zero, so it would form until it had pushed the Fermi level back.", "HSE06 often makes so wide a gap too narrow, by a few tenths of an eV or, in the widest, by over 2 eV, so levels may lie further from one edge or both than is given, and one just inside the true gap may be missed. The edges' error also passes into the formation energies of charged states, and of those with a shallow or localised carrier.", "The remaining notes are on the crystal's structure and ground state.", "An estimate puts this formula's other structure higher. It rests on a stored DFT result in ABINIT's r²SCAN, shifted by a fit to the scale of our DFT code's r²SCAN. Only the shift depends on a structure that a learned potential relaxed."]}, "run_times": {"this_property": ["Our DFT code, r²SCAN single point (24 atoms, 36 k-points): 10 s on 4 vCPUs (AMD EPYC).", "Our DFT code, HSE06 single point with band energies (24 atoms, 16 k-points, bands at 5 k-points): 77 s on 16 vCPUs (AMD EPYC).", "Our DFT code, r²SCAN single point with band energies (24 atoms, 64 k-points, bands at 4 k-points): 13 s on 4 vCPUs (AMD EPYC).", "Our DFT code, r²SCAN DFPT Γ-point phonons, permittivity and Born charges with their ground state (24 atoms, 36 k-points, further k-points of its own for the field's response): 31 s on 16 vCPUs (AMD EPYC).", "pydefect, finite-size charge corrections, 8 runs: 2 to 4 s each on 4 vCPUs, summing to 19 s.", "Its runs, timed or not, include those on the perfect crystal, and any on an element, but not those behind its hull of competing phases."]}}